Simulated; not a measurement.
{"formula": "ScMgAl2", "space_group": "P4/mmm", "property": "electric field gradients and quadrupole couplings", "method": {"name": "r²SCAN", "program": "dft", "known_error": "In our tests on 74 crystals, 83 quadrupole couplings of various elements lay typically 10% from the measured ones, and within 25% four times in five, though small ones can be far off."}, "notes": ["The gradients are for atoms at rest. Vzz is the tensor's principal value of largest size. A coupling is the size of eQVzz/h, for the isotope's tabulated quadrupole moment Q (Stone, IAEA, INDC(NDS)-0833, 2021)."], "caution": "Some of these results are doubtful; see the notes after them.", "structure": {"cell": {"a": 4.224, "c": 4.172}, "sites": [["Sc", "1a", 0, 0, 0], ["Mg", "1c", 0.5, 0.5, 0], ["Al", "2e", 0, 0.5, 0.5]], "relaxed_in": "r²SCAN", "starting_structure": "a calculated one from the Alexandria database"}, "values": {"sites": {"Sc": {"Vzz_1e21_V_per_m2": -0.56, "asymmetry": 0.0, "isotope": "45Sc", "quadrupole_coupling_size_MHz": 2.95, "highest_NQR_line_MHz": 0.633}, "Mg": {"Vzz_1e21_V_per_m2": 0.47, "asymmetry": 0.0, "isotope": "25Mg", "quadrupole_coupling_size_MHz": 2.26, "highest_NQR_line_MHz": 0.678}, "Al": {"Vzz_1e21_V_per_m2": 1.82, "asymmetry": 0.78, "Vzz_axis": "at right angles to c", "isotope": "27Al", "quadrupole_coupling_size_MHz": 6.45, "highest_NQR_line_MHz": 1.77}}}, "ground_state": {"method": "r²SCAN", "program": "dft", "energy_above_hull_meV_per_atom": 38, "magnetic_order": "none"}, "notes_on_the_results": {"notes": ["By Löwdin's projections, Al's p orbital along the axis of Vzz holds 0.80 electrons, and the two across it 0.94 each on average. These counts move charge from anions to cations, so they compare only between sites with like neighbours, and to about 0.03 electron. In our tests an imbalance of under 0.2 electron followed the gradient poorly.", "At Sc and Mg, a coarser mesh of k-points may change the gradient by up to a quarter, or by 0.04 × 10²¹ V/m² where it is small."]}, "run_times": {"this_property": ["r²SCAN single point with electric field gradients (4 atoms, 13,600 k-points): 10 s on 16 vCPUs (AMD EPYC).", "r²SCAN single point with electric field gradients (4 atoms, 5,096 k-points): 12 s on 4 vCPUs (AMD EPYC).", "r²SCAN single point (4 atoms, 2,662 k-points): 11 s on 4 vCPUs (AMD EPYC).", "Together these used 4.2 vCPU-minutes."]}}